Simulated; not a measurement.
{"formula": "La6BO6N3", "space_group": "Cmcm", "property": "vacancy", "of": {"defect": "N vacancy", "site": ["N", "4c", 0, 0.6993, 0.25], "charge": 0}, "method": {"name": "r²SCAN supercell, relaxed in a fixed cell", "program": "dft", "known_error": "In 25 pure metals the vacancy's energy was 0.3 eV from the measured one on average and up to 1.1 eV off, and five vacancies other than O's in compounds with a gap were 0.2 to 1.1 eV too low; no alloy or metallic compound was checked, and of magnetic compounds only two oxides, whose O vacancies were 0.3 and 0.9 eV too high."}, "notes": ["It is in a supercell of 96 atoms that repeats every 11.0 Å.", "In the compound the chemical potential of N is at most its element's, and wherever it is lower, the vacancy costs less by as much.", "This functional tends to spread electrons that may really be localised, with a distortion and a deep level, and no starting structure was made to localise a single one.", "Only the neutral defect was calculated, though in a crystal with a gap a charged one may cost less.", "An element's sites are numbered in the order in which the structure lists them.", "The remaining notes are on the crystal's structure and ground state.", "The gap in r²SCAN is typically 20 to 30% too narrow, by our tests."], "caution": "Some of these results are doubtful; see the notes after them.", "structure": {"cell": {"a": 3.671, "b": 25.01, "c": 10.969}, "sites": [["La", "4c", 0, 0.0479, 0.25], ["La", "4c", 0, 0.8009, 0.25], ["La", "8f", 0, 0.1872, 0.0689], ["La", "8f", 0, 0.4322, 0.0659], ["B", "4c", 0, 0.6406, 0.25], ["O", "4a", 0, 0, 0], ["O", "4c", 0, 0.4873, 0.25], ["O", "8f", 0, 0.1235, 0.6069], ["O", "8f", 0, 0.2827, 0.0916], ["N", "4c", 0, 0.6993, 0.25], ["N", "8f", 0, 0.389, 0.6341]], "relaxed_in": "r²SCAN", "starting_structure": "a measured one from the Crystallography Open Database"}, "values": {"formation_energy_with_its_atom_put_in_its_element_eV": 3.03, "the_same_with_no_atom_moved_eV": 3.53, "element_as": "N₂ molecules", "change_of_net_moment_muB": null}, "ground_state": {"method": "r²SCAN", "program": "dft", "energy_above_hull_meV_per_atom": 0, "magnetic_order": "none"}, "notes_on_the_results": {"notes": ["Of the sites that DFT relaxed, the cheapest is N1.", "Relaxing moves the nearest atom, B, by 0.03 Å outwards.", "It has no moment in this cell, where both spins share an odd number of electrons equally, though a lone vacancy would have at least one unpaired. The crystal's gap in r²SCAN is 1.37 eV, and the vacancy leaves 2.0 electrons in it, about 0.9 eV above the valence band, and 1.0 electrons in the conduction band or near it. Electrons or holes crowd the band of so small a cell, and an estimate of that, 0.26 eV, has been taken off the energy. Even so, the vacancy's energy can lie 0.5 eV from a lone one's.", "A learned potential (PET-OMat) gave DFT its first guesses. It finds the crystal itself ready to distort, which may be its own error, so it didn't look for other minima, and one may be lower. Also relaxed: N2, 0.12 eV higher (its largest move is O's 0.23 Å and its highest filled level lies about 1.6 eV above the valence band)."]}, "run_times": {"this_property": ["The learned potential PET-OMat, relaxations of a supercell with a vacancy (95 atoms, 2 defect positions): 2.6 min on 16 vCPUs (AMD EPYC).", "r²SCAN relaxation in a fixed cell, 3 runs (6 k-points): from 48 s (95 atoms, 6 steps) to 65 s (96 atoms, 5 steps) on 16 vCPUs (AMD EPYC), summing to 2.9 min.", "r²SCAN single point, 9 runs: from 28 s (32 atoms, 48 k-points) to 75 s (95 atoms, 6 k-points, spin-polarised) on 16 vCPUs (AMD EPYC), summing to 7.8 min.", "r²SCAN single point (32 atoms, 18 k-points): 33 s on 4 vCPUs (AMD EPYC).", "Together these used 3.6 vCPU-hours.", "Its runs, timed or not, include those on the perfect crystal, but not any shared ones behind its element's energy."]}}